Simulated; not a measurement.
{"formula": "HgCd4O5", "space_group": "C2/m", "property": "electric field gradients and quadrupole couplings", "method": {"name": "r²SCAN", "program": "dft", "known_error": "These runs use's own PAW data, which differ from the ground state's."}, "notes": ["The gradients are for atoms at rest. Vzz is the tensor's principal value of largest size. A coupling is the size of eQVzz/h, for the isotope's tabulated quadrupole moment Q (Stone, IAEA, INDC(NDS)-0833, 2021). A site's number counts its element's sites in the structure's order.", "Spin–orbit coupling is left out, which can move the gradients at and beside Hg. In our tests it moved some heavy elements' by next to nothing, and Bi's in Bi₂Se₃ by over half.", "We haven't compared a gradient at Hg with measurement, so the known error doesn't cover it."], "caution": "The crystal's structure or ground state is in some doubt; see the notes after the results.", "values": {"sites": {"Hg": {"Vzz_1e21_V_per_m2": 4.31, "asymmetry": 0.67, "Vzz_axis": "along b", "isotope": "201Hg", "quadrupole_coupling_size_MHz": 40.3, "highest_NQR_line_MHz": 21.6}, "Cd1": {"Vzz_1e21_V_per_m2": 1.1, "asymmetry": 0.36}, "Cd2": {"Vzz_1e21_V_per_m2": -0.91, "asymmetry": 0.77}, "O1": {"Vzz_1e21_V_per_m2": -0.29, "asymmetry": 0.11, "isotope": "17O", "quadrupole_coupling_size_MHz": 0.178, "highest_NQR_line_MHz": 0.053}, "O2": {"Vzz_1e21_V_per_m2": 1.82, "asymmetry": 0.17, "isotope": "17O", "quadrupole_coupling_size_MHz": 1.13, "highest_NQR_line_MHz": 0.336}, "O3": {"Vzz_1e21_V_per_m2": -1.26, "asymmetry": 0.58, "isotope": "17O", "quadrupole_coupling_size_MHz": 0.779, "highest_NQR_line_MHz": 0.221}}}, "structure": {"cell": {"a": 11.124, "b": 3.349, "c": 8.218, "beta": 119.73}, "sites": [["Hg", "2a", 0, 0, 0], ["Cd", "4i", 0.2022, 0, 0.7983], ["Cd", "4i", 0.4023, 0, 0.6011], ["O", "2c", 0, 0, 0.5], ["O", "4i", 0.2018, 0, 0.3059], ["O", "4i", 0.3947, 0, 0.1059]], "relaxed_in": "r²SCAN", "starting_structure": "a calculated one from the Alexandria database"}, "ground_state": {"method": "r²SCAN", "program": "dft", "energy_above_hull_meV_per_atom": 47, "magnetic_order": "none"}, "notes_on_the_results": {"notes": ["At Cd1, Cd2, O1, O2 and O3, a coarser mesh of k-points may change the gradient by up to a quarter, or by 0.04 × 10²¹ V/m² where it is small.", "The remaining notes are on the crystal's structure and ground state.", "The ground state's bands, in r²SCAN, touch or overlap only slightly, and that functional can close a real gap."]}, "run_times": {"this_property": ["r²SCAN single point with electric field gradients (10 atoms, 3,267 k-points): 1.7 min on 16 vCPUs (Intel Xeon).", "r²SCAN single point with electric field gradients on a coarser k-mesh as a check (10 atoms, 1,600 k-points): 1.9 min on 4 vCPUs (Intel Xeon).", "Together these used 35 vCPU-minutes."]}}